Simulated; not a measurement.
{"material": "amorphous SiO₂/largely crystalline HfO₂ with an oxide layer of 75% Yb and 25% Sr", "family": "dipole layers between amorphous silica and largely crystalline hafnia", "design": {"dopant": "Yb", "codopant": "Sr", "share": 25}, "added_cations_1e14_per_cm2": {"Sr": 1.81, "Yb": 5.44}, "method": "Learned potentials made this structure. NEP89 quenched the two films, and PET-MAD relaxed them, and then, with every mass set to 25 u, melted the middle of the stack at 5000 K, held it at 3200 K for 4.5 ps, cooled it to 1400 K in 9 ps and then to 100 K, and relaxed it. r²SCAN in VASP at 420 eV (PAW, Γ point, dipole correction) then relaxed it for up to 12 steps, towards 0.12 eV/Å. Atoms tagged 0 stayed where the potentials put them, and those tagged 2 moved as one body. A threshold shift is the vacuum step of a blank, which is the same stack with a layer of HfO₂, less this stack's. The learned potential is poor for open 4f shells, so it melted Lu in place of Yb, and only the DFT relaxation tells the two apart. There Yb is trivalent, with its 4f electrons held in the core, so their levels are left out of the gap. Our DFT code has no PAW file of Eu, Gd or Yb with 4f in the core, so VASP calculated these cells. The undoped ones are our DFT code's.", "check_against_measurements": "This method missed its check: for six elements, differences between mean shifts were 0.32 V off, where 0.25 was allowed and predicting no change gives 0.44. That supports a large change's direction, and not its size. The other quantities are unchecked. Measured with Sr alone, in other stacks: the most negative of five caps of unknown dose (Kirsch et al., Applied Physics Letters, 2008), whose shifts were 0.25 to 0.6 V in size (Sivasubramani et al., VLSI Symposium 2007). No measured shift was compared for Yb.", "limits": "There is no silicon channel, gate metal or fixed charge, and the layer was put at the interface by hand. The potentials have no explicit long-range electrostatics. PET-MAD's energies favour large dipoles more than r²SCAN's do, so it probably exaggerates differences between layers. The slab's free faces can set its gap. The melt's height is fixed by an assumed volume for each oxide, which the added thickness mostly repeats.", "note": "This is one small glass. Its step scatters from glass to glass by 0.6 to 1.2 V, depending on the layer, so only the mean of many is a prediction. A state's shares are of its weight inside VASP's PAW spheres, and another division would give other shares.", "zero_of_the_shifts": "The blank only adds HfO₂ to HfO₂, which should shift nothing, yet its vacuum step lies 0.26 ± 0.05 V from that of the stack with no layer, for an unknown cause. So the zero of these shifts is unsure by about that much, and those from the blank were mostly more negative than the measured ones.", "threshold_shift_of_all_cells_V": {"mean": -0.468, "standard_error": 0.078, "cells": 127, "mean_from_the_stack_with_no_layer": -0.205}, "r2SCAN": {"vacuum_step_hafnia_less_silica_eV": -2.251, "slab_gap_eV": 3.518, "highest_filled_state_shares": {"O": 0.98, "Si": 0.01, "Hf": 0.0, "Yb": 0.01, "Sr": 0.0}, "lowest_empty_state_shares": {"O": 0.17, "Si": 0.0, "Hf": 0.82, "Yb": 0.0, "Sr": 0.0}, "threshold_shift_V": 1.08, "largest_force_left_eV_per_angstrom": 0.165, "dopants": {"Sr": {"effective_coordination_number": 5.23, "oxygen_bond_angstrom": 2.566, "share_of_its_oxygens_on_Si": 0.36, "share_of_its_oxygens_on_Hf": 0.64}, "Yb": {"effective_coordination_number": 5.38, "oxygen_bond_angstrom": 2.215, "share_of_its_oxygens_on_Si": 0.56, "share_of_its_oxygens_on_Hf": 0.44}}, "Si_O_Si_bridges": 40, "oxygens_on_one_Si": 16, "O_O_bonds": 0}, "structure_from_the_learned_potentials": {"cell_angstrom": [10.5, 10.5, 29.0], "elements": "O O O O O Si Si O O O O O O O Si O O Si O O O Si Si Si Si O O Si O O O Si O Si O O O O O O O Si O O O Si O Si O O Si Si O O Si O Si O O Si Si O O O Si O Si O O Si O Si Hf Hf Hf Hf Hf O O O O Hf O O Hf O Hf Hf Hf O O O O Hf O Hf O O O O O O O O O O O O O O O Hf Hf O Hf O Hf O O O Hf O Hf O O O O Hf O Hf O Hf Hf Hf O O O O O O O O O Hf O O O Yb Yb Yb O O O Yb O O Sr O Yb Sr O Yb O", "tags": "1110111100111110000111101000101100000110110110000100000100101100011000012121212121222121221112221112222122112112122122121111221111112122122122111111111111111111111", "positions_angstrom": [[9.06, 8.884, 14.252], [2.122, 7.629, 10.584], [2.215, 4.623, 10.061], [6.349, 4.383, 5.806], [6.997, 8.888, 9.444], [3.705, 10.0, 12.167], [2.071, 7.465, 12.218], [7.41, 7.344, 11.528], [3.03, 7.819, 6.158], [0.044, 4.913, 8.537], [10.12, 0.349, 9.986], [4.41, 7.197, 15.645], [8.316, 9.93, 11.666], [2.308, 5.955, 12.75], [9.383, 0.711, 11.373], [4.617, 9.996, 6.327], [5.6, 1.878, 5.812], [1.66, 4.864, 8.593], [2.139, 3.711, 7.561], [0.694, 8.068, 12.856], [5.193, 5.745, 11.62], [5.807, 3.26, 14.848], [2.507, 8.856, 9.559], [7.954, 4.515, 6.07], [6.601, 5.971, 10.884], [3.749, 8.804, 8.507], [10.024, 2.492, 7.492], [2.183, 3.877, 5.94], [4.835, 2.098, 15.618], [4.959, 3.397, 7.886], [8.39, 1.099, 14.678], [7.888, 3.195, 10.716], [3.728, 3.622, 5.51], [8.817, 10.15, 6.206], [9.662, 0.844, 5.475], [1.021, 2.878, 5.344], [1.15, 9.013, 8.505], [3.191, 0.703, 13.119], [6.49, 6.359, 9.305], [2.187, 6.271, 7.998], [8.204, 1.869, 11.671], [0.573, 2.291, 13.385], [5.723, 0.973, 8.285], [9.477, 8.386, 9.935], [0.072, 1.121, 12.376], [6.803, 7.678, 8.357], [1.872, 5.429, 5.531], [10.202, 9.527, 8.989], [5.679, 7.827, 7.188], [2.983, 9.999, 10.664], [5.149, 3.364, 6.258], [10.038, 2.383, 5.864], [9.385, 9.998, 7.708], [8.171, 4.303, 7.686], [5.798, 0.552, 6.703], [4.336, 2.567, 10.335], [9.48, 3.697, 8.434], [8.848, 3.365, 5.324], [6.795, 2.758, 9.672], [4.233, 8.568, 6.993], [8.044, 8.613, 10.68], [9.303, 3.21, 9.944], [7.244, 10.468, 6.323], [8.555, 5.945, 5.554], [9.135, 7.288, 6.273], [1.998, 3.077, 13.065], [5.329, 2.374, 9.099], [8.223, 7.359, 7.632], [0.26, 7.228, 6.451], [1.817, 6.752, 6.486], [8.934, 8.699, 5.472], [10.435, 8.093, 14.318], [0.944, 1.253, 23.24], [3.804, 5.322, 16.157], [3.538, 3.004, 22.155], [1.393, 8.586, 19.757], [8.786, 6.503, 22.131], [2.546, 1.646, 17.309], [2.422, 4.752, 21.859], [3.56, 3.018, 20.065], [7.667, 4.754, 21.847], [1.092, 3.191, 17.294], [4.909, 3.008, 23.628], [7.351, 9.998, 23.665], [6.203, 1.252, 23.251], [8.772, 10.214, 19.892], [3.539, 6.505, 22.152], [6.783, 0.896, 19.518], [8.784, 10.003, 22.131], [2.095, 3.001, 23.676], [1.141, 2.584, 19.332], [3.417, 6.718, 20.067], [3.258, 8.481, 12.8], [6.204, 4.753, 23.248], [10.153, 3.003, 23.607], [0.948, 4.751, 23.242], [9.926, 1.936, 17.42], [3.447, 10.299, 15.617], [1.455, 5.011, 18.269], [4.948, 1.26, 21.669], [4.949, 8.254, 21.668], [7.352, 6.504, 23.662], [2.094, 6.504, 23.668], [3.391, 9.844, 20.045], [7.668, 8.253, 21.844], [10.196, 1.257, 21.65], [4.33, 4.913, 18.051], [6.382, 9.499, 19.798], [10.196, 8.257, 21.652], [10.35, 7.772, 18.978], [4.97, 1.238, 18.66], [6.205, 8.251, 23.246], [8.146, 8.134, 19.169], [7.352, 3.004, 23.664], [0.947, 8.254, 23.239], [6.285, 7.115, 18.88], [3.537, 10.006, 22.151], [4.908, 10.006, 23.623], [8.566, 8.119, 17.247], [2.093, 10.004, 23.672], [2.889, 1.601, 14.9], [8.48, 6.424, 20.081], [2.879, 1.255, 19.227], [10.159, 6.558, 14.788], [10.154, 6.504, 23.606], [4.908, 6.505, 23.628], [10.348, 4.447, 16.306], [4.82, 8.296, 19.377], [5.318, 9.885, 12.283], [2.921, 8.42, 16.225], [7.188, 0.525, 17.592], [2.954, 4.843, 19.467], [8.785, 3.004, 22.132], [9.987, 1.389, 19.378], [2.42, 1.256, 21.857], [10.196, 4.752, 21.654], [10.016, 3.485, 13.683], [2.423, 8.257, 21.858], [4.946, 4.758, 21.669], [1.038, 10.485, 19.369], [10.152, 10.009, 23.605], [7.667, 1.253, 21.853], [2.462, 3.727, 15.724], [5.274, 0.32, 16.699], [7.572, 4.689, 11.25], [2.258, 8.033, 18.057], [4.883, 4.593, 14.649], [8.937, 2.884, 15.558], [1.047, 4.987, 14.356], [8.334, 9.869, 15.942], [0.866, 1.627, 14.878], [0.906, 8.641, 15.573], [8.264, 2.51, 19.809], [6.841, 0.649, 13.281], [6.098, 2.588, 13.422], [2.084, 6.345, 15.909], [6.752, 4.861, 19.46], [6.315, 9.961, 15.179], [0.176, 6.724, 17.031], [5.505, 7.566, 13.498], [7.019, 3.613, 15.84], [3.484, 4.131, 11.527], [4.57, 9.14, 17.565]]}, "structure_after_r2SCAN": {"cell_angstrom": [10.5, 10.5, 29.0], "elements": "O O O O O Si Si O O O O O O O Si O O Si O O O Si Si Si Si O O Si O O O Si O Si O O O O O O O Si O O O Si O Si O O Si Si O O Si O Si O O Si Si O O O Si O Si O O Si O Si Hf Hf Hf Hf Hf O O O O Hf O O Hf O Hf Hf Hf O O O O Hf O Hf O O O O O O O O O O O O O O O Hf Hf O Hf O Hf O O O Hf O Hf O O O O Hf O Hf O Hf Hf Hf O O O O O O O O O Hf O O O Yb Yb Yb O O O Yb O O Sr O Yb Sr O Yb O", "tags": "1110111100111110000111101000101100000110110110000100000100101100011000012121212121222121221112221112222122112112122122121111221111112122122122111111111111111111111", "positions_angstrom": [[8.894, 8.81, 13.909], [2.201, 7.553, 10.479], [2.238, 4.604, 10.048], [6.349, 4.383, 5.806], [6.991, 8.893, 9.423], [3.586, 9.972, 12.058], [2.041, 7.414, 12.088], [7.41, 7.33, 11.492], [3.03, 7.819, 6.158], [0.044, 4.913, 8.537], [10.101, 0.361, 9.936], [4.267, 7.052, 15.306], [8.232, 9.937, 11.562], [2.273, 5.91, 12.627], [9.319, 0.684, 11.294], [4.617, 9.996, 6.327], [5.6, 1.878, 5.812], [1.66, 4.864, 8.593], [2.139, 3.711, 7.561], [0.592, 7.973, 12.585], [5.191, 5.75, 11.585], [5.637, 3.183, 14.535], [2.484, 8.828, 9.502], [7.954, 4.515, 6.07], [6.598, 5.961, 10.855], [3.749, 8.804, 8.507], [10.024, 2.492, 7.492], [2.183, 3.877, 5.94], [4.756, 1.946, 15.281], [4.959, 3.397, 7.886], [8.203, 1.064, 14.418], [7.875, 3.21, 10.696], [3.728, 3.622, 5.51], [8.817, 10.15, 6.206], [9.662, 0.844, 5.475], [1.021, 2.878, 5.344], [1.15, 9.013, 8.505], [3.107, 0.712, 12.962], [6.488, 6.35, 9.282], [2.187, 6.271, 7.998], [8.164, 1.843, 11.59], [0.452, 2.246, 13.206], [5.723, 0.973, 8.285], [9.489, 8.372, 9.927], [-0.001, 0.975, 12.334], [6.803, 7.678, 8.357], [1.872, 5.429, 5.531], [10.202, 9.527, 8.989], [5.679, 7.827, 7.188], [2.824, 9.999, 10.604], [5.149, 3.364, 6.258], [10.038, 2.383, 5.864], [9.385, 9.998, 7.708], [8.171, 4.303, 7.686], [5.798, 0.552, 6.703], [4.319, 2.519, 10.323], [9.48, 3.697, 8.434], [8.848, 3.365, 5.324], [6.767, 2.807, 9.66], [4.233, 8.568, 6.993], [8.042, 8.583, 10.636], [9.3, 3.209, 9.943], [7.244, 10.468, 6.323], [8.555, 5.945, 5.554], [9.135, 7.288, 6.273], [1.857, 3.03, 12.872], [5.318, 2.368, 9.088], [8.223, 7.359, 7.632], [0.26, 7.228, 6.451], [1.817, 6.752, 6.486], [8.934, 8.699, 5.472], [10.258, 8.005, 13.998], [0.77, 1.035, 22.739], [3.626, 5.22, 15.766], [3.364, 2.785, 21.654], [1.224, 8.407, 19.29], [8.612, 6.285, 21.631], [2.383, 1.554, 16.922], [2.248, 4.534, 21.359], [3.374, 2.796, 19.596], [7.493, 4.536, 21.346], [0.879, 3.039, 16.908], [4.735, 2.789, 23.128], [7.177, 9.779, 23.164], [6.029, 1.033, 22.75], [8.593, 10.002, 19.447], [3.365, 6.287, 21.651], [6.567, 0.703, 19.141], [8.61, 9.785, 21.63], [1.921, 2.782, 23.175], [0.918, 2.361, 18.898], [3.285, 6.524, 19.592], [3.139, 8.477, 12.767], [6.029, 4.535, 22.748], [9.979, 2.784, 23.106], [0.774, 4.532, 22.741], [9.674, 1.807, 17.008], [3.279, 10.208, 15.351], [1.378, 4.827, 17.88], [4.774, 1.041, 21.169], [4.775, 8.035, 21.167], [7.178, 6.285, 23.162], [1.92, 6.285, 23.168], [3.202, 9.632, 19.575], [7.494, 8.034, 21.343], [10.021, 1.038, 21.149], [4.259, 4.74, 17.601], [6.205, 9.304, 19.373], [10.022, 8.039, 21.151], [10.167, 7.63, 18.531], [4.771, 1.008, 18.246], [6.031, 8.032, 22.746], [7.974, 7.956, 18.728], [7.177, 2.786, 23.164], [0.773, 8.036, 22.739], [6.144, 6.933, 18.422], [3.362, 9.788, 21.65], [4.733, 9.788, 23.122], [8.381, 7.989, 16.823], [1.919, 9.785, 23.172], [2.748, 1.567, 14.726], [8.343, 6.221, 19.588], [2.676, 1.049, 18.801], [9.965, 6.47, 14.454], [9.98, 6.286, 23.105], [4.734, 6.286, 23.127], [10.143, 4.379, 16.015], [4.674, 8.08, 18.922], [5.196, 9.835, 12.077], [2.755, 8.294, 15.803], [7.032, 0.37, 17.238], [2.9, 4.645, 19.006], [8.611, 2.786, 21.631], [9.79, 1.176, 18.909], [2.246, 1.037, 21.356], [10.022, 4.533, 21.153], [9.846, 3.418, 13.389], [2.249, 8.039, 21.358], [4.772, 4.54, 21.168], [0.855, 10.291, 18.857], [9.978, 9.791, 23.104], [7.493, 1.034, 21.353], [2.287, 3.657, 15.443], [5.145, 0.116, 16.326], [7.587, 4.704, 11.24], [2.088, 7.87, 17.62], [4.577, 4.388, 14.233], [8.711, 2.877, 15.217], [0.876, 4.934, 14.014], [8.271, 9.826, 15.622], [0.713, 1.678, 14.746], [0.716, 8.555, 15.253], [8.091, 2.323, 19.387], [6.711, 0.615, 12.982], [6.076, 2.594, 13.117], [1.911, 6.252, 15.521], [6.719, 4.63, 18.804], [6.232, 9.811, 14.836], [0.038, 6.584, 16.652], [5.596, 7.663, 13.397], [6.786, 3.661, 15.567], [3.51, 4.1, 11.52], [4.437, 8.931, 17.137]]}, "run_times": ["melt and quench of 2 cells with the learned potential PET-MAD, 64 runs (163 atoms): 2,283 to 5,986 s each on 4 vCPUs (AMD EPYC, Intel Xeon).", "r²SCAN relaxation in VASP, 127 runs (163 atoms): 1,312 to 5,011 s each on 16 vCPUs (AMD EPYC, Intel Xeon).", "HSE06 single point in VASP, 4 runs (163 atoms): 970 to 1,998 s each on 16 vCPUs (AMD EPYC)."]}